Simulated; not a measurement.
{"material": "amorphous Hf₇₉Sr₂₁ oxide", "family": "amorphous high-κ oxides", "design": {"base": "Hf", "second": "Sr", "second_percent": 21, "third": null, "third_percent": 0, "fourth": null, "fourth_percent": 0, "nitrogen": 0}, "nominal_atomic_percent": {"Hf": 28.32, "O": 64.16, "Sr": 7.53}, "method": "One cell of this glass, which learned potentials quenched from the melt and DFT then relaxed. One cell's values scatter about the glass's. Springs kept the hot anions from pairing. So fast a quench leaves more disorder than a real glass has, and the composition may really crystallise or unmix. VASP then calculated the cells in r²SCAN+rVV10 at one k-point, without spin. A cell counts as relaxed if no force is over 0.15 eV/Å. A learned potential proposes how the ions follow a strain or a field, and directions in which it slides are pinned. That can leave one cell's modulus a fifth too high. The moduli are Voigt's averages, an upper bound. Neighbours are counted within 1.32 times the cation's usual distance to its three nearest anions, and their means are over the cations. The mean bond length averages each kind of bond's median. The formation energy is from the elements' crystals and molecules, whose runs had their own cutoff and k-meshes, with no correction. The electrons' responses are plain r²SCAN's. The spectrum is of independent electrons on a finer mesh, with the empty bands raised by HSE06's shift. Tauc's line is fitted where α is 30,000 to 200,000 per cm, and no gap is given where it ends well below the cells' lowest transitions. The index is at 633 nm, from ε∞ in a finite field, with that spectrum's dispersion.", "check_against_measurements": {"summary": "Against measurements on dense films and bulk glasses of oxides and oxynitrides, this method's mean error, and its root-mean-square error in a change, were: density 1% low and 5% (45 cases); Young's modulus 18% low and 21% (29 cases); index 1% high and 3% (34 cases); dielectric constant κ 3% low and 37% (76 cases); Tauc gap 13% low and 23% (31 cases, and 1 with no value). Over amorphous materials of all sorts, they were 1% high and 2% for 50 bond lengths, and 1% high and 13% for 53 coordination numbers. No formation energy or thermal conductivity was compared.", "properties": {"density": {"bar": "met", "least_change_taken_as_resolved": "12%"}, "Young's modulus": {"bar": "missed, with an error in a change of 21% (23% among films), against a bar of 11% and 64% for predicting no change", "least_change_taken_as_resolved": "26%"}, "refractive index": {"bar": "missed, with an error in a change of 4.1% among films, against a bar of 3.5% and 19% for predicting no change", "least_change_taken_as_resolved": "7%"}, "dielectric constant κ": {"bar": "missed, with an error in a change of 37% (45% among films), against a bar of 15% and 90% for predicting no change", "least_change_taken_as_resolved": "57%"}, "Tauc gap": {"bar": "missed, with an error in a change of 23%, against a bar of 9% and 39% for predicting no change", "least_change_taken_as_resolved": "26%"}, "mean bond length": {"bar": "missed, with an error in a change of 2.7% among films, against a bar of 2% and 22% for predicting no change", "least_change_taken_as_resolved": "4%"}, "mean coordination number": {"bar": "missed, with an error in a change of 13% (15% among films), against a bar of 10% and 69% for predicting no change", "least_change_taken_as_resolved": "17%"}}}, "atoms_in_the_cell": {"Hf": 28, "O": 64, "Sr": 8}, "density_g_per_cm3": 7.999, "youngs_modulus_gpa": 94.048, "mean_coordination": 6.167, "mean_bond_length_angstrom": 2.206, "formation_energy_ev_per_atom": -3.641, "static_dielectric_constant": 16.554, "refractive_index": 1.976, "tauc_gap_ev": 5.604, "bulk_modulus_gpa": 101.131, "shear_modulus_gpa": 34.962, "electronic_dielectric_constant": 3.798, "hse06_gap_between_levels_at_gamma_ev": 5.415, "failures": [], "structure_from_the_learned_potential": {"cubic_cell_side_angstrom": 11.21, "positions_angstrom": {"Hf": [[2.997, 7.896, 8.82], [0.485, 0.65, 8.169], [6.75, 1.083, 6.343], [9.289, 10.42, 6.795], [9.324, 6.19, 1.92], [5.543, 0.104, 3.472], [5.494, 9.282, 6.943], [10.079, 8.999, 3.411], [9.044, 5.372, 9.574], [5.939, 6.076, 6.849], [4.259, 8.638, 1.181], [0.951, 4.35, 10.876], [1.552, 8.962, 6.07], [4.505, 3.333, 4.395], [10.996, 0.564, 0.951], [6.751, 3.179, 8.768], [5.921, 5.978, 2.006], [4.181, 5.385, 10.187], [1.498, 2.846, 5.032], [8.854, 7.133, 6.957], [10.72, 3.235, 2.501], [8.522, 11.182, 9.651], [7.676, 9.697, 1.39], [2.45, 10.952, 10.486], [5.412, 0.149, 9.795], [0.874, 5.443, 7.891], [1.829, 10.767, 3.201], [3.874, 8.283, 4.194]], "O": [[8.473, 5.988, 0.119], [10.532, 7.064, 3.343], [7.606, 6.277, 2.952], [5.516, 1.402, 8.001], [1.029, 1.524, 3.423], [6.965, 7.96, 7.364], [0.943, 3.577, 9.021], [3.803, 0.832, 3.09], [8.644, 0.755, 5.708], [8.526, 3.451, 9.76], [7.152, 5.286, 8.438], [5.212, 4.645, 5.659], [4.223, 6.854, 2.664], [1.572, 4.484, 6.363], [2.633, 8.941, 2.373], [5.151, 7.659, 5.626], [1.882, 0.253, 1.149], [9.276, 8.293, 1.383], [11.187, 10.191, 2.146], [3.37, 2.29, 5.631], [9.443, 8.666, 5.779], [0.014, 5.059, 1.491], [4.897, 3.902, 9.075], [8.949, 4.142, 2.349], [0.176, 10.28, 7.064], [2.711, 3.867, 3.574], [5.146, 9.415, 3.006], [1.931, 9.048, 10.057], [1.193, 7.53, 7.627], [9.657, 1.663, 1.953], [4.266, 10.236, 0.07], [2.188, 7.446, 4.903], [10.065, 5.452, 7.453], [2.94, 10.008, 4.803], [0.739, 1.874, 6.647], [2.377, 5.913, 9.232], [2.387, 0.317, 8.544], [5.722, 10.666, 5.494], [4.72, 6.687, 8.408], [0.453, 9.761, 4.495], [4.001, 7.401, 10.796], [6.664, 0.304, 1.841], [0.601, 2.63, 0.723], [8.928, 7.293, 8.952], [9.647, 1.043, 8.234], [4.936, 9.628, 8.829], [11.011, 5.785, 10.004], [6.093, 1.922, 4.516], [5.665, 4.106, 2.784], [0.344, 0.209, 10.223], [7.01, 1.457, 10.058], [9.241, 10.842, 0.27], [9.436, 9.718, 8.727], [8.285, 9.827, 3.28], [7.39, 2.954, 6.898], [7.321, 10.698, 7.626], [7.733, 5.964, 5.869], [5.78, 5.307, 0.166], [6.306, 8.102, 1.128], [10.834, 3.625, 4.451], [3.885, 1.317, 10.419], [6.993, 10.099, 10.519], [2.841, 4.525, 0.25], [3.342, 8.937, 7.088]], "Sr": [[7.568, 2.517, 1.059], [9.809, 3.016, 6.748], [10.698, 8.422, 10.315], [3.231, 2.536, 8.013], [7.669, 4.164, 4.386], [6.638, 7.698, 9.887], [1.655, 6.093, 3.043], [3.109, 2.365, 1.405]]}}, "structure_relaxed_by_dft": {"cubic_cell_side_angstrom": 11.175, "positions_angstrom": {"Hf": [[3.004, 7.868, 8.793], [0.498, 0.701, 8.163], [6.737, 1.079, 6.312], [9.296, 10.42, 6.763], [9.304, 6.166, 1.933], [5.535, 0.106, 3.453], [5.496, 9.257, 6.932], [10.018, 8.973, 3.428], [9.015, 5.35, 9.537], [5.922, 6.058, 6.82], [4.225, 8.602, 1.182], [0.942, 4.317, 10.828], [1.543, 8.957, 6.06], [4.495, 3.319, 4.355], [10.948, 0.551, 0.958], [6.735, 3.163, 8.737], [5.919, 5.978, 1.994], [4.178, 5.357, 10.157], [1.489, 2.85, 4.998], [8.833, 7.135, 6.943], [10.685, 3.213, 2.487], [8.49, 11.134, 9.614], [7.648, 9.671, 1.384], [2.439, 10.923, 10.46], [5.388, 0.144, 9.787], [0.869, 5.444, 7.867], [1.808, 10.727, 3.188], [3.864, 8.261, 4.201]], "O": [[8.459, 5.978, 0.129], [10.51, 7.04, 3.354], [7.585, 6.255, 2.973], [5.511, 1.393, 7.978], [0.992, 1.535, 3.371], [6.955, 7.927, 7.355], [0.908, 3.515, 8.971], [3.782, 0.826, 3.087], [8.633, 0.777, 5.671], [8.511, 3.423, 9.744], [7.135, 5.262, 8.433], [5.194, 4.624, 5.633], [4.212, 6.828, 2.671], [1.561, 4.471, 6.336], [2.6, 8.902, 2.376], [5.152, 7.628, 5.616], [1.87, 0.244, 1.153], [9.225, 8.267, 1.414], [11.143, 10.136, 2.143], [3.357, 2.275, 5.59], [9.433, 8.654, 5.744], [0.01, 5.043, 1.472], [4.885, 3.894, 9.014], [8.918, 4.134, 2.355], [0.2, 10.274, 7.069], [2.698, 3.86, 3.541], [5.112, 9.387, 2.986], [1.942, 9.009, 10.055], [1.18, 7.513, 7.608], [9.594, 1.664, 1.917], [4.255, 10.21, 0.085], [2.166, 7.432, 4.896], [10.026, 5.437, 7.439], [2.918, 9.988, 4.796], [0.738, 1.856, 6.585], [2.384, 5.868, 9.186], [2.398, 0.323, 8.515], [5.701, 10.625, 5.466], [4.715, 6.668, 8.387], [0.428, 9.764, 4.495], [3.995, 7.364, 10.756], [6.627, 0.316, 1.798], [0.587, 2.606, 0.703], [8.902, 7.271, 8.94], [9.616, 1.031, 8.196], [4.901, 9.59, 8.813], [11.0, 5.765, 9.945], [6.084, 1.916, 4.492], [5.658, 4.074, 2.744], [0.345, 0.221, 10.194], [6.987, 1.443, 10.034], [9.221, 10.764, 0.262], [9.405, 9.673, 8.68], [8.222, 9.821, 3.286], [7.381, 2.948, 6.871], [7.305, 10.655, 7.581], [7.722, 5.933, 5.873], [5.781, 5.259, 0.163], [6.269, 8.052, 1.136], [10.788, 3.631, 4.441], [3.873, 1.334, 10.406], [6.971, 10.045, 10.481], [2.828, 4.503, 0.244], [3.345, 8.897, 7.055]], "Sr": [[7.496, 2.57, 1.059], [9.796, 3.034, 6.735], [10.667, 8.401, 10.294], [3.233, 2.536, 7.957], [7.648, 4.138, 4.39], [6.628, 7.653, 9.87], [1.658, 6.088, 3.03], [3.087, 2.357, 1.41]]}}, "run_times": ["melt and quench on the learned potential PET-MAD-S 1.6 (with VASP's single points, to correct its pressure), 6 runs (98 to 100 atoms): 6,552 to 9,594 s each on 4 vCPUs (AMD EPYC, Intel Xeon).", "r²SCAN+rVV10 relaxation in VASP, 6 runs (98 to 100 atoms): 321 to 2,316 s each on 16 vCPUs (AMD EPYC).", "r²SCAN response to a field in VASP, 4 runs (98 to 100 atoms): 1,190 to 5,933 s each on 16 vCPUs (AMD EPYC).", "r²SCAN+rVV10 force constants in VASP, 4 runs (98 to 100 atoms): 609 to 1,777 s each on 16 vCPUs (AMD EPYC).", "r²SCAN+rVV10 elastic constants in VASP, 6 runs (98 to 100 atoms): 743 to 1,917 s each on 16 vCPUs (AMD EPYC).", "HSE06 levels in VASP, 4 runs (98 to 100 atoms): 218 to 458 s each on 16 vCPUs (AMD EPYC).", "r²SCAN optical spectrum in VASP, 4 runs (98 to 100 atoms): 550 to 719 s each on 16 vCPUs (AMD EPYC)."]}